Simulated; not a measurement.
{"formula": "Nb4Sn2C", "space_group": "Pbam", "property": "electric field gradients and quadrupole couplings", "method": {"name": "r²SCAN", "program": "dft", "known_error": "In our tests on 74 crystals, 83 quadrupole couplings of various elements lay typically 10% from the measured ones, and within 25% four times in five, though small ones can be far off."}, "notes": ["The gradients are for atoms at rest. Vzz is the tensor's principal value of largest size. A coupling is the size of eQVzz/h, for the isotope's tabulated quadrupole moment Q (Stone, IAEA, INDC(NDS)-0833, 2021). A site's number counts its element's sites in the structure's order.", "Spin–orbit coupling is left out, which can move the gradients at and beside Sn. In our tests it moved some heavy elements' by next to nothing, and Bi's in Bi₂Se₃ by over half."], "caution": "Some of these results are doubtful; see the notes after them.", "structure": {"cell": {"a": 7.298, "b": 10.293, "c": 3.318}, "sites": [["Nb", "4g", 0.1658, 0.0793, 0], ["Nb", "4h", 0.1277, 0.8099, 0.5], ["Sn", "4g", 0.0663, 0.366, 0], ["C", "2b", 0, 0, 0.5]], "relaxed_in": "r²SCAN", "starting_structure": "a calculated one from the Alexandria database"}, "values": {"sites": {"Nb1": {"Vzz_1e21_V_per_m2": 7.08, "asymmetry": 0.12, "Vzz_axis": "at 84° to its shortest bond (to C)", "isotope": "93Nb", "quadrupole_coupling_size_MHz": 54.8, "highest_NQR_line_MHz": 9.12}, "Nb2": {"Vzz_1e21_V_per_m2": -8.37, "asymmetry": 0.86, "Vzz_axis": "towards a neighbouring C", "isotope": "93Nb", "quadrupole_coupling_size_MHz": 64.8, "highest_NQR_line_MHz": 10.1}, "Sn": {"Vzz_1e21_V_per_m2": -15.4, "asymmetry": 0.27}, "C": {"Vzz_1e21_V_per_m2": -0.35, "asymmetry": 0.29}}}, "ground_state": {"method": "r²SCAN", "program": "dft", "energy_above_hull_meV_per_atom": 47, "magnetic_order": "none"}, "notes_on_the_results": {"notes": ["By Löwdin's projections, Nb1's d orbitals hold 4.18 electrons, and dxy + dx²−y² − (dxz + dyz)/2 − dz² is −0.01, with z along the axis of Vzz; Nb2's d orbitals hold 4.39 electrons, and dxy + dx²−y² − (dxz + dyz)/2 − dz² is +0.04, with z along the axis of Vzz. These counts move charge from anions to cations, so they compare only between sites with like neighbours, and to about 0.03 electron. A positive imbalance makes Vzz more positive, but uneven p orbitals, which aren't counted, often outweigh it.", "At Sn and C, a coarser mesh of k-points may change the gradient by up to a quarter, or by 0.04 × 10²¹ V/m² where it is small.", "Where the asymmetry is near 1, Vzz's sign and axis say little."]}, "run_times": {"this_property": ["r²SCAN single point with electric field gradients, 2 runs (14 atoms): 10 s (384 k-points) and 21 s (770 k-points) on 16 vCPUs.", "r²SCAN single point (14 atoms, 384 k-points): 20 s on 16 vCPUs (Intel Xeon).", "Together these used 14 vCPU-minutes."]}}